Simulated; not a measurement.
{"formula": "ErCrO4", "space_group": "I4_122", "property": "band gap", "method": {"name": "HSE06, without phonons or spin–orbit coupling", "program": "our DFT code", "known_error": "In our tests on 44 magnetic insulators of 3d metals, HSE06 missed the measured gap, mostly an edge of absorption, by 0.7 eV on average, and was usually too wide."}, "notes": ["The least direct gap is taken within one spin.", "HSE06's band edges were sought on its k-mesh, at points where the ground state's bands lie at or near their edges, and where its own levels pointed to a narrower gap. So a place that symmetry doesn't fix is usually taken from those bands, and is only rough.", "Real 4f levels can lie within the gap, and absorb light below it.", "HSE06 can hold up moments and open a false gap in a compound that is really a metal, as many with one d electron or a mixed valence are.", "Coordinates of k are in the reciprocal axes of the conventional cell.", "The remaining notes are on the crystal's structure and ground state.", "Er is calculated as trivalent, with its 4f electrons held in the core, so their moment and levels are left out. Its PAW file is pslibrary's, regenerated with an added f projector that was set by agreement with VASP.", "r²SCAN+U can choose the wrong magnetic order, or give one to a crystal that really has none.", "With a U, an order of the d orbitals can distort a crystal far more than it really does."], "values": {"band_gap_eV": 1.95, "gap_type": "indirect", "valence_top_at": "near k = (0.5, 0.5, 0.43)", "conduction_bottom_at": "Γ", "least_direct_gap_eV": 2.33, "least_direct_gap_at": "near k = (0.22, 0.22, 0)", "sizes_of_the_largest_moments_within_atomic_spheres_μB": {"Cr": 0.79}}, "structure": {"cell": {"a": 7.046, "c": 6.193}, "sites": [["Er", "4a", 0, 0, 0], ["Cr", "4b", 0, 0, 0.5], ["O", "16g", 0.0048, 0.6841, 0.9256]], "relaxed_in": "r²SCAN+U (U = 1 eV on Cr)", "starting_structure": "a measured one from the Crystallography Open Database"}, "ground_state": {"method": "r²SCAN+U", "program": "our DFT code", "energy_above_hull_meV_per_atom": 0, "band_gap_eV": 0.38, "magnetic_order_without_4f_moments": "ferromagnetic"}, "notes_on_the_results": {"notes": ["Both edges belong to the majority spin.", "The remaining notes are on the crystal's structure and ground state.", "The crystal's structure is within 0.1 Å of space group I4_1/amd.", "The crystal's relaxation began in space group I4_1/amd with 12 atoms in the primitive cell, and didn't keep that symmetry."]}, "run_times": {"this_property": ["Our DFT code, HSE06 single point with band energies (12 atoms, 45 k-points, bands at 8 k-points, spin-polarised): 9.2 min on 16 vCPUs (AMD EPYC)."]}}